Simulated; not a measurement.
{"formula": "Na10Be4Si4O17", "space_group": "P-43m", "property": "electric field gradients and quadrupole couplings", "method": {"name": "r²SCAN", "program": "dft", "known_error": "In our tests on 74 crystals, 83 quadrupole couplings of various elements lay typically 10% from the measured ones, and within 25% four times in five, though small ones can be far off."}, "notes": ["The gradients are for atoms at rest. Vzz is the tensor's principal value of largest size. A coupling is the size of eQVzz/h, for the isotope's tabulated quadrupole moment Q (Stone, IAEA, INDC(NDS)-0833, 2021). A site's number counts its element's sites in the structure's order.", "The remaining notes are on the crystal's structure and ground state.", "The gap in r²SCAN is typically 20 to 30% too narrow, by our tests."], "values": {"sites": {"Na1": {"Vzz_1e21_V_per_m2": 2.03, "asymmetry": 0.0, "Vzz_axis": "along ⟨100⟩", "isotope": "23Na", "quadrupole_coupling_size_MHz": 5.11, "highest_NQR_line_MHz": 2.56}, "Na2": {"Vzz_1e21_V_per_m2": -0.48, "asymmetry": 0.0, "Vzz_axis": "along ⟨100⟩", "isotope": "23Na", "quadrupole_coupling_size_MHz": 1.21, "highest_NQR_line_MHz": 0.606}, "Na3": {"Vzz_1e21_V_per_m2": -0.56, "asymmetry": 0.0, "Vzz_axis": "along ⟨111⟩", "isotope": "23Na", "quadrupole_coupling_size_MHz": 1.4, "highest_NQR_line_MHz": 0.702}, "Be": {"Vzz_1e21_V_per_m2": 0.196, "asymmetry": 0.0, "isotope": "9Be", "quadrupole_coupling_size_MHz": 0.251, "highest_NQR_line_MHz": 0.126}, "Si": {"Vzz_1e21_V_per_m2": -2.18, "asymmetry": 0.0}, "O1": {"Vzz_1e21_V_per_m2": 0.0}, "O2": {"Vzz_1e21_V_per_m2": 2.37, "asymmetry": 0.0, "isotope": "17O", "quadrupole_coupling_size_MHz": 1.47, "highest_NQR_line_MHz": 0.441}, "O3": {"Vzz_1e21_V_per_m2": 4.6, "asymmetry": 0.52, "isotope": "17O", "quadrupole_coupling_size_MHz": 2.85, "highest_NQR_line_MHz": 0.816}}}, "structure": {"cell": {"a": 7.254}, "sites": [["Na", "3c", 0, 0.5, 0.5], ["Na", "3d", 0.5, 0, 0], ["Na", "4e", 0.3403, 0.3403, 0.3403], ["Be", "4e", 0.1331, 0.1331, 0.1331], ["Si", "4e", 0.7794, 0.7794, 0.7794], ["O", "1a", 0, 0, 0], ["O", "4e", 0.6526, 0.6526, 0.6526], ["O", "12i", 0.2612, 0.2612, 0.0001]], "relaxed_in": "r²SCAN", "starting_structure": "a calculated one from the Materials Project"}, "ground_state": {"method": "r²SCAN", "program": "dft", "energy_above_hull_meV_per_atom": 3, "magnetic_order": "none"}, "run_times": {"this_property": ["r²SCAN single point with electric field gradients (35 atoms, 5×5×5 k-mesh): 16 s on 4 vCPUs (AMD EPYC)."]}}